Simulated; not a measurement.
{"formula": "La5GeSi2", "space_group": "I4/mcm", "property": "orbital make-up of the electronic states", "method": {"name": "r²SCAN, with Löwdin's projections of the states", "program": "our DFT code", "known_error": "In our tests on 61 crystals, our DFT code and VASP agreed within 0.05 eV on a centre and 1 point on a share nine times in ten, but another choice of orbitals often changes a share by 10 to 60% of itself, and typically moves a centre by 0.1 eV, or by 0.3 for an early metal's d and 0.7 for a metal's p."}, "notes": ["Our DFT code projects the states on free atoms' orbitals, made orthogonal by Löwdin's method, and our own script averages over energy, so counts and shares are approximate.", "A shell's centre is the mean energy of the middle 80% of its filled states, over all its element's atoms, and its marks are the means around their 10% and 90% points. Its count includes its share of the bonds, so a formally empty shell has one too.", "Energies are from the Fermi level, and states are counted down to −12 eV, or −17 for La 5d, Ge 4s, Ge 4p and Si 3p. A shell may have gaps between its marks, so its centre is a mean and needn't be a level. Weight in a distant band can pull a mark far out, and the centre too.", "Densities of states are of both spins, and are converged to about 5%, except beside narrow peaks and in dips. Those at the Fermi level are averaged over about 0.1 eV, so beside a steep edge they take in its tail.", "The rest of the states lies in shells that aren't named, such as most elements' outer s, or in no orbital, as between the atoms. Most metals' empty p shells aren't projected on, so their neighbours' counts and shares take in part of that weight.", "The d shell of La is wide enough to take in part of the neighbours' states, so its weight in the filled states and at the Fermi level can be too high.", "The f shell of La is empty in the free atom, so its count is mixed in from other states, and its weight in the filled states and at the Fermi level depends much on the projection.", "The remaining notes are on the crystal's structure and ground state.", "r²SCAN can give a metal moments that are too large, or that the real one lacks, and can choose the wrong order."], "values": {"filled_shells": {"La 5d": {"electrons_per_atom": 2.2, "centre_eV": -1.58, "lower_mark_eV": -5.4, "upper_mark_eV": -0.2}, "La 4f": {"electrons_per_atom": 0.1, "centre_eV": -1.27, "lower_mark_eV": -3.8, "upper_mark_eV": -0.2}, "Ge 4s": {"electrons_per_atom": 1.4, "centre_eV": -7.93, "lower_mark_eV": -8.1, "upper_mark_eV": -7.5}, "Ge 4p": {"electrons_per_atom": 3.0, "centre_eV": -1.78, "lower_mark_eV": -2.7, "upper_mark_eV": -1.0}, "Si 3p": {"electrons_per_atom": 2.8, "centre_eV": -2.12, "lower_mark_eV": -4.1, "upper_mark_eV": -0.9}}, "states_at_the_fermi_level_per_eV_per_atom": 0.64, "mean_states_per_eV_per_atom_in_ranges_from_the_fermi_level": {"−1.5 to 0 eV": 0.79, "−0.3 to 0 eV": 0.71, "0 to 0.3 eV": 0.86, "0 to 1.5 eV": 1.07}, "shares_at_the_fermi_level_percent": {"La 5d": 78, "La 4f": 7, "Si 3p": 5, "Ge 4p": 3, "the rest": 6}, "states_at_the_fermi_level_per_eV_per_atom_of_its_element": {"La 5d": 0.8, "La 4f": 0.073, "Ge 4s": 0.021, "Ge 4p": 0.18, "Si 3p": 0.12}}, "structure": {"cell": {"a": 8.045, "c": 14.108}, "sites": [["La", "4c", 0, 0, 0], ["La", "16l", 0.1784, 0.6784, 0.1463], ["Ge", "4a", 0, 0, 0.25], ["Si", "8h", 0.3885, 0.8885, 0]], "relaxed_in": "r²SCAN", "starting_structure": "a calculated one from the Alexandria database"}, "ground_state": {"method": "r²SCAN", "program": "our DFT code", "energy_above_hull_meV_per_atom": 3, "magnetic_order": "ferromagnetic"}, "notes_on_the_results": {"notes": ["Within 1.5 eV of the Fermi level the density of states, per eV and atom and averaged over about 0.1 eV, is highest (1.62) at the upper end of that range. Within 1.5 eV of the Fermi level it is lowest (0.37) at −0.95 eV."]}, "run_times": {"this_property": ["Our DFT code, r²SCAN single point with density of states (16 atoms, 5×5×5 k-mesh, 10×10×10 k-mesh for the density of states, spin-polarised): 2.2 min on 16 vCPUs (AMD EPYC)."]}}